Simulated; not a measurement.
{"formula": "CaB2Se6", "space_group": "Cmce", "property": "band gap under pressure", "method": {"name": "r²SCAN+rVV10, from cells of slightly less and more volume with the shape and atoms relaxed, at 0 K", "program": "dft", "known_error": "In our tests of r²SCAN on nine mostly stiff crystals without moments, the gap's dE/d ln V was on average 1.0 eV from the measured one and its dE/dP 7 meV per GPa, though a soft crystal's error per GPa can be many times that."}, "notes": ["Its molecules, chains or layers are only weakly bound to one another, so the modulus, and any slope per GPa, is rough.", "The remaining notes are on the crystal's structure and ground state.", "The gap in r²SCAN+rVV10 is typically 20 to 30% too narrow, by our tests."], "structure": {"cell": {"a": 12.741, "b": 6.591, "c": 10.043}, "sites": [["Ca", "4a", 0, 0, 0], ["B", "8d", 0.3949, 0, 0], ["Se", "8f", 0, 0.0974, 0.3536], ["Se", "16g", 0.1886, 0.223, 0.5881]], "relaxed_in": "r²SCAN+rVV10", "starting_structure": "a guess, made by putting other elements into another crystal's structure, and relaxing or resizing it with learned potentials"}, "values": {"gap_slope_with_pressure_meV_per_GPa": null, "gap_slope_with_log_volume_eV": null, "least_direct_gap_slope_with_log_volume_eV": 2.16, "hydrostatic_bulk_modulus_GPa": 23.4}, "ground_state": {"method": "r²SCAN+rVV10", "program": "dft", "energy_above_hull_meV_per_atom": 55, "band_gap_eV": 1.6, "magnetic_order": "none"}, "notes_on_the_results": {"notes": ["With 2% less and more volume (steps of 0.02 in ln V), and the shape and atoms relaxed, the pressure changes by +0.51 and −0.43 GPa, which is a bulk modulus of 23.4 GPa. Each 1% of volume changes a by −0.09%, b by 0.21% and c by 0.88%.", "The r²SCAN+rVV10 gap changes by −86 meV when squeezed and by +66 meV when stretched. Those make no single slope, as the bottom of the conduction bands moves to another k-point when stretched. The squeezed side alone gives a dE/d ln V of 4.30 eV and the stretched side 3.31, and neither counts as a result.", "The least direct gap changes by −45 meV when squeezed and by +42 meV when stretched, so its dE/d ln V is 2.16 eV and its dE/dP is −92.0 meV per GPa."]}, "run_times": {"this_property": ["r²SCAN+rVV10 relaxation in a fixed cell, 6 runs (18 atoms, 108 k-points): from 9 s (1 step) to 29 s (5 steps) on 16 vCPUs, summing to 1.7 min.", "r²SCAN+rVV10 single point with band energies, 3 runs (18 atoms, 24 k-points): from 9 s (bands at 23 k-points) to 21 s (bands at 52 k-points) on 16 vCPUs, summing to 39 s.", "Together these used 37 vCPU-minutes."]}}